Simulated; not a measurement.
{"formula": "Ti3Au4Sn4", "space_group": "I-42m", "property": "spin–orbit splittings at the band edges", "method": {"name": "r²SCAN with spin–orbit coupling", "program": "dft", "known_error": "In our tests on 11 semiconductors with no atom heavier than tellurium, r²SCAN's split-off energies were typically 5% under the measured ones (in Carrier and Wei, arXiv:cond-mat/0403409), while its gaps are usually too narrow, and its spin splittings have had only one test against measurement (Sakano et al., arXiv:1205.3005)."}, "notes": ["The bands, and so the gap, were made self-consistent with spin–orbit coupling, with no atom moved.", "Coordinates of k are in the reciprocal axes of the conventional cell.", "The remaining notes are on the crystal's structure and ground state.", "In an intermetallic compound, boride, carbide or silicide of a transition metal, the gap in r²SCAN can be too wide as well as too narrow."], "structure": {"cell": {"a": 6.283, "c": 12.554}, "sites": [["Ti", "2a", 0, 0, 0], ["Ti", "4d", 0, 0.5, 0.25], ["Au", "8i", 0.2337, 0.2337, 0.1288], ["Sn", "4c", 0, 0.5, 0], ["Sn", "4e", 0, 0, 0.2687]], "relaxed_in": "r²SCAN", "starting_structure": "a calculated one from the Open Quantum Materials Database"}, "values": {"r²SCAN_gap_without_the_coupling_eV": 0.46, "r²SCAN_gap_with_the_coupling_eV": 0.41, "valence_top_at": "zone-boundary point k = (0.5, 0.5, 0)", "conduction_bottom_at": "near k = (0.04, 0.02, 0.98)", "valence_spin_splitting_meV": 0, "valence_spin_splitting_coefficient_α_eV_Å": 0.21, "conduction_spin_splitting_meV": 21, "conduction_spin_splitting_coefficient_α_eV_Å": 0.23}, "ground_state": {"method": "r²SCAN", "program": "dft", "energy_above_hull_meV_per_atom": 0, "magnetic_order": "none"}, "notes_on_the_results": {"notes": ["Without the coupling, neither edge is a threefold level that lies clear of the other bands, so no split-off energy is given.", "Spins at the valence edge: the band's two branches lie within 1 meV of each other. Near the zone-boundary point k = (0.5, 0.5, 0) they part by 2αk, with a linear coefficient α of 0.21 eV Å along [1 1 0], 0.10 along [1 −1 0], and next to nothing at right angles to both. The spins turn the opposite way to k as k goes round the point, in Dresselhaus's pattern. Their component along any one axis makes up at most 83% of their squared length, with each direction of k weighted by its splitting squared. The points that are equivalent to it, or nearly, have other axes, and over them all the share is 50%. Rashba's pattern makes up 12% of the spins' squared length, with the same weights.", "Spins at the conduction edge: the band's two branches lie 21 meV apart. The edge lies 0.048 Å⁻¹ from the zone-boundary point k = (0, 0, 1), where time reversal makes them meet, and 3.7 meV lower than the band there. Near that point they part by 2αk, with a linear coefficient α of 0.23 eV Å across [0 0 1] and next to nothing along it. The two branches carry next to no spin. What they have is about 1% of a full spin, and its share on one axis, 50%, doesn't count."]}, "run_times": {"this_property": ["r²SCAN+SOC single point with band energies (11 atoms, 75 k-points, with a search for the band edges over many further k-points): 32 s on 16 vCPUs (AMD EPYC)."]}}